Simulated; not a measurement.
{"formula": "Sc4Ru2In5", "space_group": "P2/m", "property": "relaxed structure and formation energy", "method": {"name": "r²SCAN", "program": "dft", "known_error": "On alloys and other crystals with few anions or none in our tests, it missed measured formation enthalpies by 0.05 eV per atom and volumes by 1.5% on average. Its competing phases and elements may have used any of our builds. Put on one zero, their energies agreed within 0.13 meV per atom in nine of ten, but about one magnetic run in fifty ended in another state."}, "notes": ["A learned potential took the relaxation's first steps, and DFT finished it. No distortion of lower symmetry was looked for, except any that an order of spins or orbitals brings, so the crystal may be unstable against one.", "The hull is built from a list of measured and predicted phases of these elements, in the same method. Most of those were relaxed by a learned potential and then loosely by DFT, which in a few left the potential's cell as it was.", "In our tests the cohesive energies of 22 transition metals missed by 0.4 eV per atom on average, and a compound carries its elements' errors in proportion.", "The states at the Fermi level are averaged over about 0.1 eV.", "A label such as Sc1 counts that element's sites, in the structure's order.", "The formation energy is relative to hcp Sc (ferromagnetic in r²SCAN, unlike the real metal; the moments lower that metal by about 40 meV per Sc atom), hcp Ru and tetragonal In.", "Our list of phases has no other structure of this formula, so none was compared."], "structure": {"cell": {"a": 7.574, "b": 3.277, "c": 9.409, "beta": 95.28}, "sites": [["Sc", "2m", 0.2991, 0, 0.5576], ["Sc", "2m", 0.3229, 0, 0.1476], ["Ru", "2n", 0.4168, 0.5, 0.3537], ["In", "1b", 0, 0.5, 0], ["In", "2n", 0.0446, 0.5, 0.333], ["In", "2n", 0.3285, 0.5, 0.8476]], "relaxed_in": "r²SCAN", "before_relaxation": {"source": "a calculated one from the Open Quantum Materials Database", "space_group": "P2/m", "cell": {"a": 7.616, "b": 3.286, "c": 9.447, "beta": 94.85}, "sites": [["Sc", "2m", 0.2971, 0, 0.5582], ["Sc", "2m", 0.3167, 0, 0.1513], ["Ru", "2n", 0.4203, 0.5, 0.3553], ["In", "1b", 0, 0.5, 0], ["In", "2n", 0.0435, 0.5, 0.3337], ["In", "2n", 0.3339, 0.5, 0.8521]]}}, "values": {"formation_energy_eV_per_atom": -0.497, "energy_above_hull_meV_per_atom": 32, "cohesive_energy_eV_per_atom": 4.2, "band_gap_eV": 0.0, "states_at_fermi_level_per_eV_per_atom": 0.62, "unenhanced_sommerfeld_coefficient_mJ_per_K2_per_mol_of_atoms": 1.45, "density_g_per_cm3": 6.83, "volume_Å3_per_atom": 21.14, "magnetic_order": "none", "dimensions_of_bonding": 3, "is_polar": false, "nearest_neighbours_Å": {"Sc–Ru": 2.59, "Ru–In": 2.81, "In–In": 2.98}, "neighbours": {"Sc1": "4 Ru (2 at 2.73 and 2 at 2.77 Å), 6 In (2 at 3.17, 2 at 3.18 and 2 at 3.32 Å) and 3 Sc (2 at 3.28 and 1 at 3.32 Å)", "Sc2": "2 Ru at 2.59 Å (79° apart), 8 In at 3.10 to 3.29 Å and 2 Sc at 3.28 Å", "Ru": "6 Sc (2 at 2.59, 2 at 2.73 and 2 at 2.77 Å), 2 In at 2.81 and 2.82 Å and 1 Ru at 2.92 Å", "In1": "6 In (2 at 2.98, 2 at 3.12 and 2 at 3.28 Å) and 4 Sc at 3.16 Å", "In2": "1 Ru at 2.81 Å, 5 In at 3.12 to 3.28 Å and 6 Sc (2 at 3.18, 2 at 3.29 and 2 at 3.32 Å)", "In3": "1 Ru at 2.82 Å, 4 In (1 at 2.98, 1 at 3.16 and 2 at 3.28 Å) and 6 Sc (2 at 3.10, 2 at 3.17 and 2 at 3.27 Å)"}, "lowest_mixture_of_other_formulas": [{"formula": "Sc2RuIn", "space_group": "P4/mmm", "share_of_atoms": 0.545, "formation_energy_eV_per_atom": -0.655}, {"formula": "ScIn2", "space_group": "Cmmm", "share_of_atoms": 0.273, "formation_energy_eV_per_atom": -0.467, "structure_is_from": "the Materials Project"}, {"formula": "RuIn3", "space_group": "P4_2/mnm", "share_of_atoms": 0.182, "formation_energy_eV_per_atom": -0.243, "structure_is_from": "the Materials Project"}], "energy_above_that_mixture_meV_per_atom": 32}, "notes_on_the_results": {"notes": ["No lower state came from starting with parallel or opposed spins."]}, "run_times": {"relaxation_and_ground_state": ["The learned potential PET-MAD, first guess at the structure, which DFT may not use (11 atoms): 19 s on 4 vCPUs (AMD EPYC).", "r²SCAN single point, 6 runs (11 atoms): from 13 s (140 k-points, light settings) to 19 s (48 k-points, spin-polarised) on 4 vCPUs (AMD EPYC), summing to 87 s.", "r²SCAN single point, 9 runs: from 9 s (11 atoms, 140 k-points, spin-polarised, light settings) to 25 s (22 atoms, 72 k-points, spin-polarised, light settings) on 16 vCPUs (AMD EPYC), summing to 2.3 min.", "r²SCAN relaxation, 2 runs (11 atoms): 15 s (160 k-points, 5 steps) and 21 s (378 k-points, 4 steps) on 16 vCPUs (AMD EPYC).", "r²SCAN single point with band energies (11 atoms, 192 k-points, bands at 289 k-points): 17 s on 16 vCPUs (AMD EPYC).", "Together these used 59 vCPU-minutes."]}}